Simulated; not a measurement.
{"formula": "ZnRhF5", "space_group": "C2/c", "property": "electronic permittivity and Born charges", "method": {"name": "HSE06 perturbation theory, with the ions held, on the structure from r²SCAN", "program": "dft", "known_error": "In our tests of HSE06 on 19 crystals without moments, the electronic permittivity was typically 2% from the measured one, and at worst 35% too low."}, "notes": ["The indices and the reflectance, at normal incidence, hold well below the gap and above the vibrations, and the polarisability is by Clausius and Mossotti's relation. A single permittivity is a mean over directions, and the single index and the reflectance follow from the mean electronic permittivity. The principal indices are listed lowest first, and the birefringence is their spread.", "Tensors have x along a and y in the plane of a and b, and a Born tensor is that of the atom at its site's listed position, with a row for each direction of the field. An element's sites are numbered in the structure's order.", "The structure's stability wasn't tested in HSE06.", "The remaining notes are on the crystal's structure and ground state.", "In our tests on compounds of Rh, Ir, Pd, Pt or Au with oxygen or a halogen, the gap in r²SCAN was typically 30 to 50% narrower than HSE06's, which may itself be too wide."], "caution": "Some of these results are doubtful; see the notes after them.", "structure": {"cell": {"a": 8.333, "b": 6.293, "c": 7.351, "beta": 114.21}, "sites": [["Zn", "4e", 0, 0.4811, 0.25], ["Rh", "4a", 0, 0, 0], ["F", "4e", 0, 0.1179, 0.25], ["F", "8f", -0.035, 0.3059, 0.5337], ["F", "8f", 0.2482, 0.5662, 0.8546]], "relaxed_in": "r²SCAN", "starting_structure": "a calculated one from the Alexandria database"}, "values": {"electronic_permittivity": 2.77, "refractive_index": 1.66, "principal_refractive_indices": [1.651, 1.661, 1.678], "birefringence": 0.027, "reflectance_below_the_gap": 0.062, "electronic_polarisability_Å3_per_formula_unit": 7.77, "electronic_permittivity_tensor": [[2.73, 0, 0.03], [0, 2.76, 0], [0.03, 0, 2.81]], "born_charges_e": [{"site": "Zn", "mean": 2.59, "tensor": [[2.71, 0, 0.14], [0, 2.67, 0], [0.27, 0, 2.39]]}, {"site": "Rh", "mean": 2.96, "tensor": [[2.88, -0.47, 0.22], [-0.11, 2.97, 0.21], [0.14, 0.41, 3.01]]}, {"site": "F1", "mean": -1.08, "tensor": [[-0.64, 0, 0.73], [0, -0.69, 0], [0.71, 0, -1.92]]}, {"site": "F2", "mean": -1.13, "tensor": [[-0.6, 0.28, 0.17], [0.17, -1.92, -0.24], [0.16, -0.28, -0.87]]}, {"site": "F3", "mean": -1.1, "tensor": [[-1.88, 0.15, -0.71], [0.1, -0.56, 0.08], [-0.72, 0.09, -0.87]]}]}, "ground_state": {"method": "r²SCAN", "program": "dft", "energy_above_hull_meV_per_atom": 71, "magnetic_order": "none"}, "notes_on_the_results": {"notes": ["Where the gap without exact exchange is narrow or closed, as it is here, HSE06's electronic permittivity can be far off.", "The remaining notes are on the crystal's structure and ground state.", "The crystal's relaxation moved far from the starting structure."]}, "run_times": {"this_property": ["HSE06 single point (14 atoms, 48 k-points): 21 s on 16 vCPUs (Intel Xeon).", "HSE06 DFPT permittivity and Born charges with their ground state (14 atoms, 48 k-points, further k-points of its own for the field's response): 2.4 min on 16 vCPUs (Intel Xeon).", "Together these used 45 vCPU-minutes."]}}